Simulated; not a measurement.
{"formula": "Sr2AlVO5", "space_group": "Ima2", "property": "phonon spectrum", "method": {"name": "harmonic phonons by finite displacements in r²SCAN+U", "program": "The DFT code for the forces and phonopy 4.13 for the interpolation, with our own scripts for the force constants and sums", "known_error": "In our tests of r²SCAN on magnetic insulators, mostly with a U, the highest optical frequency at Γ, without any longitudinal shift, was typically 1% from the measured one and at worst 35% (17 crystals), and the entropy, which lacks the spins' part, up to 22% too low (4)."}, "notes": ["The force constants are from frozen waves at 5 distinct wavevectors, on a superlattice that is at least 11 Å across.", "The LO–TO splitting is from Born charges and ε∞ found by perturbation theory with PBEsol+U, on the crystal as relaxed in PBEsol+U, with a U of 2.4 eV on V, so the longitudinal modes and the highest frequency are less sure than the rest.", "The optical frequencies at Γ are without the shift of the longitudinal modes.", "The sums over the modes are given whether or not the crystal survives to each temperature, and leave out anharmonicity, thermal expansion and the spins' part.", "An instability between the calculated wavevectors could be missed, as could a weak one to a uniform strain.", "The Debye temperature is that of a Debye spectrum with the same mean frequency, and can lie far from the usual one, which rests on the sound waves.", "The dispersion's lines are in the reciprocal axes of the conventional cell, and run from Γ up to the wave that doubles the primitive cell. A point with * is interpolated, which is least sure for the lowest branches, and can make a real mode imaginary. At ζ = 0 the longitudinal modes have their shift for that direction.", "Wavevectors q are in the reciprocal axes of the conventional cell. After ≡ comes the shortest equivalent one.", "The remaining notes are on the crystal's structure and ground state.", "In our tests on oxides, the gap in r²SCAN with a U missed measured ones by 0.5 eV on average, and was about as often too wide as too narrow.", "r²SCAN+U can choose the wrong magnetic order, or give one to a crystal that really has none."], "structure": {"cell": {"a": 14.97, "b": 5.721, "c": 5.501}, "sites": [["Sr", "8c", 0.1136, 0.0183, 0], ["Al", "4b", 0.25, 0.5737, 0.023], ["V", "4a", 0, 0, 0.4948], ["O", "4b", 0.25, 0.6802, 0.3263], ["O", "8c", 0.0098, 0.7481, 0.2478], ["O", "8c", 0.1461, 0.0606, 0.4833]], "relaxed_in": "r²SCAN+U (U = 1 eV on V)", "starting_structure": "a guess, made by putting other elements into another crystal's structure, and relaxing or resizing it with learned potentials"}, "values": {"has_imaginary_modes": false, "highest_frequency_cm-1": 876, "optical_frequencies_at_gamma_cm-1": [102, 106, 120, 123, 127, 146, 151, 152, 155, 186, 194, 205, 215, 217, 217, 221, 226, 227, 244, 244, 246, 260, 281, 296, 316, 317, 322, 331, 346, 356, 370, 384, 389, 403, 410, 414, 442, 482, 489, 492, 493, 502, 538, 579, 690, 705, 755, 793, 799, 799, 840], "highest_longitudinal_frequency_at_gamma_cm-1": 869, "frequencies_at_zone_boundary_cm-1": {"q = (0, 0, 1) ≡ (1, 0, 0)": [63, 68, 86, 95, 98, 119, 120, 124, 129, 146, 152, 166, 177, 183, 196, 199, 203, 217, 222, 231, 231, 248, 249, 252, 268, 300, 314, 320, 321, 321, 332, 336, 345, 384, 389, 391, 398, 419, 441, 473, 483, 492, 494, 501, 502, 538, 580, 679, 739, 753, 776, 799, 841, 876], "q = (1/2, 1/2, 0)": [72, 88, 98, 100, 106, 115, 116, 120, 134, 146, 152, 156, 173, 187, 198, 212, 214, 216, 216, 230, 243, 251, 260, 264, 276, 289, 306, 308, 325, 332, 342, 349, 366, 372, 388, 390, 401, 425, 442, 470, 476, 482, 485, 486, 517, 585, 663, 679, 722, 758, 792, 799, 809, 856], "q = (1/2, 0, 1/2)": [83, 83, 110, 110, 119, 119, 129, 129, 144, 144, 154, 154, 177, 177, 207, 207, 230, 230, 242, 242, 260, 260, 265, 265, 298, 298, 318, 318, 330, 330, 339, 339, 356, 356, 382, 382, 410, 410, 452, 452, 473, 473, 508, 508, 549, 549, 662, 662, 721, 721, 802, 802, 847, 847], "q = (0, 1/2, 1/2)": [98, 98, 102, 105, 111, 123, 124, 132, 135, 144, 147, 159, 173, 183, 201, 202, 208, 235, 241, 242, 256, 257, 260, 271, 313, 314, 317, 318, 328, 344, 344, 366, 367, 368, 373, 374, 384, 389, 433, 461, 472, 476, 487, 507, 561, 565, 650, 652, 719, 738, 780, 802, 840, 841]}, "dispersion_cm-1": {"(ζ, 0, 0)": {"ζ = 0": [0, 0, 0, 102, 106, 120, 123, 127, 146, 151, 152, 155, 186, 198, 205, 216, 217, 217, 221, 227, 231, 244, 246, 260, 280, 289, 296, 316, 317, 322, 331, 346, 356, 370, 384, 390, 410, 414, 442, 478, 483, 489, 492, 493, 503, 538, 579, 690, 705, 755, 799, 799, 840, 869], "ζ = 1/2*": [41, 42, 66, 100, 106, 111, 121, 122, 133, 148, 159, 169, 180, 194, 199, 203, 208, 217, 222, 230, 233, 244, 251, 254, 269, 293, 312, 316, 319, 321, 332, 341, 350, 378, 387, 388, 405, 417, 442, 474, 483, 492, 493, 496, 502, 538, 579, 683, 722, 754, 789, 799, 841, 872], "ζ = 1": [63, 68, 86, 95, 98, 119, 120, 124, 129, 146, 152, 166, 177, 183, 196, 199, 203, 217, 222, 231, 231, 248, 249, 252, 268, 300, 314, 320, 321, 321, 332, 336, 345, 384, 389, 391, 398, 419, 441, 473, 483, 492, 494, 501, 502, 538, 580, 679, 739, 753, 776, 799, 841, 876]}, "(0, ζ, 0)": {"ζ = 0": [0, 0, 0, 102, 106, 120, 123, 127, 146, 151, 152, 155, 186, 194, 212, 215, 217, 217, 224, 226, 228, 244, 244, 246, 265, 281, 296, 317, 322, 331, 346, 350, 370, 384, 389, 403, 410, 414, 424, 461, 482, 489, 492, 493, 502, 573, 617, 705, 727, 755, 793, 799, 799, 855], "ζ = 1/2*": [71, 91, 98, 100, 105, 114, 116, 120, 132, 150, 151, 155, 173, 185, 203, 203, 212, 218, 224, 236, 237, 256, 259, 264, 275, 289, 302, 312, 326, 331, 342, 350, 367, 369, 390, 391, 401, 422, 456, 456, 475, 484, 485, 488, 518, 585, 669, 669, 732, 758, 780, 799, 816, 856], "ζ = 1": [63, 68, 86, 95, 98, 119, 120, 124, 129, 146, 152, 166, 177, 183, 196, 199, 203, 217, 222, 231, 231, 248, 249, 252, 268, 300, 314, 320, 321, 321, 332, 336, 345, 384, 389, 391, 398, 419, 441, 473, 483, 492, 494, 501, 502, 538, 580, 679, 739, 753, 776, 799, 841, 876]}, "(0, 0, ζ)": {"ζ = 0": [0, 0, 0, 102, 108, 120, 123, 127, 146, 152, 155, 171, 191, 194, 205, 215, 217, 218, 221, 226, 227, 244, 246, 246, 260, 281, 296, 316, 322, 331, 342, 356, 370, 384, 384, 389, 403, 410, 442, 446, 482, 489, 493, 502, 538, 579, 598, 690, 705, 756, 793, 799, 836, 840], "ζ = 1/2*": [81, 83, 110, 113, 118, 122, 123, 133, 139, 145, 151, 160, 177, 180, 193, 222, 225, 235, 239, 250, 251, 261, 264, 270, 285, 309, 319, 322, 324, 324, 342, 346, 352, 353, 382, 384, 399, 425, 440, 462, 464, 477, 507, 509, 547, 551, 659, 666, 710, 739, 782, 816, 846, 847], "ζ = 1": [63, 68, 86, 95, 98, 119, 120, 124, 129, 146, 152, 166, 177, 183, 196, 199, 203, 217, 222, 231, 231, 248, 249, 252, 268, 300, 314, 320, 321, 321, 332, 336, 345, 384, 389, 391, 398, 419, 441, 473, 483, 492, 494, 501, 502, 538, 580, 679, 739, 753, 776, 799, 841, 876]}}, "density_of_states": {"bin_width_cm-1": 50, "percent_of_modes": [0, 4, 14, 9, 11, 9, 10, 10, 5, 8, 3, 2, 1, 2, 3, 3, 5, 1]}, "mean_frequency_cm-1": 352, "mean_frequency_by_element_cm-1": {"Sr": 147, "Al": 488, "V": 288, "O": 419}, "debye_temperature_of_the_mean_frequency_K": 675, "widest_gap_cm-1": 18, "branch_groups": [{"branches": 50, "range_cm-1": [0, 758], "kinetic_energy_percent": {"O": 54, "Sr": 24, "V": 12}}, {"branches": 4, "range_cm-1": [776, 876], "kinetic_energy_percent": {"O": 70, "Al": 29}}], "zero_point_energy_meV_per_atom": 65.4, "vibrational_free_energy_meV_per_atom": {"50 K": 65, "100 K": 64, "200 K": 55, "298 K": 38, "600 K": -50, "1000 K": -222}, "vibrational_entropy_J_per_K_mol_atoms": {"50 K": 1.1, "100 K": 4.7, "200 K": 12.9, "298 K": 19.9, "600 K": 34.9, "1000 K": 47.0}, "isochoric_heat_capacity_J_per_K_mol_atoms": {"50 K": 2.8, "100 K": 8.2, "200 K": 15.5, "298 K": 19.3, "600 K": 23.1, "1000 K": 24.2}, "isochoric_specific_heat_at_298_K_J_per_g_K": 0.52, "mean_on_site_force_constant_N_per_m": {"Sr": 134, "Al": 459, "V": 286, "O": 203}, "rms_displacement_along_one_axis_at_298_K_Å": {"Sr": 0.077, "Al": 0.064, "V": 0.062, "O": 0.083}, "rms_displacement_along_one_axis_at_0_K_Å": {"Sr": 0.039, "Al": 0.042, "V": 0.038, "O": 0.057}, "rms_displacement_by_axis_at_298_K_Å": {"Sr": {"a": 0.072, "b": 0.077, "c": 0.083}, "Al": {"a": 0.061, "b": 0.065, "c": 0.065}, "V": {"a": 0.072, "b": 0.057, "c": 0.057}, "O": {"a": 0.082, "b": 0.082, "c": 0.086}}}, "ground_state": {"method": "r²SCAN+U", "program": "dft", "energy_above_hull_meV_per_atom": 0, "magnetic_order": "antiferromagnetic"}, "notes_on_the_results": {"notes": ["The zone's boundary is listed only where a wave doubles the cell. The softest mode there has 74% of its kinetic energy on Sr, 14% on V and 12% on O, and moves the atoms mostly along c. Sr moves furthest.", "The forces are those of its calculated antiferromagnetic order at 0 K."]}, "run_times": {"this_property": ["r²SCAN+U single point, 129 runs (spin-polarised): from 30 s (18 atoms, 128 k-points) to 2.2 min (36 atoms, 64 k-points) on 16 vCPUs, summing to 2.7 h.", "PBEsol+U single point, 4 runs (18 atoms, spin-polarised): from 12 s (24 k-points, light settings) to 21 s (36 k-points) on 4 vCPUs (AMD EPYC), summing to 67 s.", "PBEsol+U single point (18 atoms, 200 k-points, spin-polarised): 29 s on 16 vCPUs (AMD EPYC).", "PBEsol+U search for the lowest filling of the orbitals, 2 runs (18 atoms, 9 k-points, spin-polarised, light settings): 9 to 32 s each on 4 vCPUs (AMD EPYC).", "PBEsol+U relaxation (18 atoms, 36 k-points, spin-polarised, 6 steps): 21 s on 16 vCPUs (AMD EPYC).", "PBEsol+U single point with band energies, 2 runs (18 atoms, 200 k-points, spin-polarised): 19 s (bands at 20 k-points) and 69 s (bands at 90 k-points) on 16 vCPUs (AMD EPYC).", "PBEsol+U DFPT permittivity and Born charges with their ground state (18 atoms, 120 k-points, further k-points of its own for the field's response, spin-polarised): 2.1 min on 16 vCPUs (AMD EPYC).", "phonopy, phonon spectrum and thermal properties from given force constants (18 atoms): 23 s on 4 vCPUs (Intel Xeon).", "phonopy, phonon density of states from given force constants (18 atoms): 10 s on 4 vCPUs (Intel Xeon).", "phonopy, phonon dispersion from given force constants (18 atoms): 2 s on 4 vCPUs (Intel Xeon).", "Together these used 45 vCPU-hours."]}}